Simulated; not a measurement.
{"formula": "Nb2PtSe2S4", "space_group": "C2/m", "property": "relaxed structure and formation energy", "method": {"name": "r²SCAN+rVV10", "program": "dft", "known_error": "On layered crystals in our tests, it missed measured formation enthalpies by 0.08 eV per atom and volumes by 1.9% on average. Its competing phases and elements may have used any of our builds. Put on one zero, their energies agreed within 0.13 meV per atom in nine of ten, but about one magnetic run in fifty ended in another state."}, "notes": ["A learned potential took the relaxation's first steps, and DFT finished it. No distortion of lower symmetry was looked for, except any that an order of spins or orbitals brings, so the crystal may be unstable against one.", "The values with spin–orbit coupling rest on a further run, with no atom moved. All the others leave it out.", "The hull is built from a list of measured and predicted phases of these elements, in the same method. Most of those were relaxed by a learned potential and then loosely by DFT, which in a few left the potential's cell as it was.", "In our tests the cohesive energies of 22 transition metals missed by 0.4 eV per atom on average, and a compound carries its elements' errors in proportion.", "The states at the Fermi level are averaged over about 0.1 eV.", "A label such as S1 counts that element's sites, in the structure's order.", "The formation energy is relative to fcc Pt, bcc Nb, trigonal Se and orthorhombic S₈.", "Our list of phases has no other structure of this formula, so none was compared."], "values": {"formation_energy_eV_per_atom": -0.926, "energy_above_hull_meV_per_atom": 38, "cohesive_energy_eV_per_atom": 5.08, "band_gap_eV": 0.0, "states_at_fermi_level_per_eV_per_atom": 0.13, "unenhanced_sommerfeld_coefficient_mJ_per_K2_per_mol_of_atoms": 0.3, "density_g_per_cm3": 6.07, "volume_Å3_per_atom": 20.28, "magnetic_order": "none", "formation_energy_with_spin_orbit_eV_per_atom": -0.922, "band_gap_with_spin_orbit_eV": 0.0, "states_at_fermi_level_with_spin_orbit_per_eV_per_atom": 0.13, "dimensions_of_bonding": 2, "is_polar": false, "nearest_neighbours_Å": {"Pt–S": 2.33, "Nb–S": 2.48, "Nb–Se": 2.63}, "neighbours": {"Pt": "4 S (2 at 2.33 and 2 at 2.34 Å) and 4 Nb at 3.19 Å [PtS₄ square, angles 84 to 96°]", "Nb": "4 S (2 at 2.48 and 2 at 2.49 Å), 3 Se (2 at 2.63 and 1 at 2.74 Å) and 2 Pt at 3.19 Å", "Se": "3 Nb (2 at 2.63 and 1 at 2.74 Å)", "S1": "1 Pt at 2.34 Å and 2 Nb at 2.49 Å", "S2": "1 Pt at 2.33 Å and 2 Nb at 2.48 Å"}, "shortest_distances_of_other_pairs_Å": {"Pt–Pt": 3.3, "Nb–Nb": 3.3}, "lowest_mixture_of_other_formulas": [{"formula": "NbS2", "space_group": "P6_3/mmc", "share_of_atoms": 0.667, "formation_energy_eV_per_atom": -1.225, "structure_is_from": "the Materials Project"}, {"formula": "PtSe2", "space_group": "P-3m1", "share_of_atoms": 0.333, "formation_energy_eV_per_atom": -0.443, "structure_is_from": "the Materials Project"}], "energy_above_that_mixture_meV_per_atom": 38}, "structure": {"cell": {"a": 12.131, "b": 3.303, "c": 10.101, "beta": 115.55}, "sites": [["Pt", "2a", 0, 0, 0], ["Nb", "4i", 0.3243, 0, 0.7177], ["Se", "4i", 0.3447, 0, 0.4578], ["S", "4i", 0.0089, 0, 0.236], ["S", "4i", 0.2127, 0, 0.1229]], "relaxed_in": "r²SCAN+rVV10", "before_relaxation": {"source": "a calculated one from the Open Quantum Materials Database", "space_group": "C2/m", "cell": {"a": 13.065, "b": 3.311, "c": 10.547, "beta": 119.2}, "sites": [["Pt", "2a", 0, 0, 0], ["Nb", "4i", 0.3264, 0, 0.7167], ["Se", "4i", 0.3402, 0, 0.4642], ["S", "4i", 0.0141, 0, 0.2312], ["S", "4i", 0.2062, 0, 0.1302]]}}, "notes_on_the_results": {"notes": ["Through its 4 S, Pt shares edges with 4 Nb. Through its 3 Se and 4 S, Nb shares faces with 2 Nb, and edges with 2 Pt and 2 Nb.", "The strongest bonds, judged by their lengths, form layers, and the shortest contact between those is S–S at 3.41 Å.", "No lower state came from starting with parallel spins.", "Its electrons could fill whole bands, but these overlap the next by at least 0.70 eV."]}, "run_times": {"relaxation_and_ground_state": ["The learned potential PET-MAD, first guess at the structure, which DFT may not use (9 atoms): 16 s on 4 vCPUs (Intel Xeon).", "r²SCAN+rVV10 single point, 2 runs (9 atoms): 11 s (225 k-points, light settings) and 15 s (54 k-points, spin-polarised) on 4 vCPUs (AMD EPYC).", "r²SCAN+rVV10 single point, 2 runs (9 atoms, 225 k-points, spin-polarised, light settings): 9 to 10 s each on 16 vCPUs (AMD EPYC).", "r²SCAN+rVV10 relaxation, 2 runs (9 atoms): 16 s (480 k-points, 5 steps) and 17 s (225 k-points, 9 steps) on 16 vCPUs (AMD EPYC).", "r²SCAN+rVV10 single point with band energies, 3 runs (9 atoms, 288 k-points): from 11 s (bands at 67 k-points) to 23 s (bands at 1,215 k-points) on 16 vCPUs (AMD EPYC), summing to 49 s.", "r²SCAN+rVV10 single point with density of states (9 atoms, 108 k-points, 864-point k-mesh for the density of states): 10 s on 16 vCPUs (AMD EPYC).", "r²SCAN+rVV10+SOC single point with density of states (9 atoms, 108 k-points, 864-point k-mesh for the density of states): 28 s on 16 vCPUs (AMD EPYC).", "Together these used 40 vCPU-minutes."]}}